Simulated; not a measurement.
{"formula": "Ba2Sr(BO3)2", "space_group": "C2/m", "property": "elastic stiffness", "method": {"name": "r²SCAN, from the stresses under strains of about 1% with the atoms relaxed, at 0 K", "program": "dft", "known_error": "In our tests of r²SCAN on semiconductors and insulators without moments, the bulk modulus was typically 6% from the measured one (167 crystals), and the shear modulus 4%, mostly too high (57)."}, "notes": ["The constants are the independent ones, in Voigt's notation, with x along a and y in the plane of a and b.", "The first three moduli are a polycrystal's, as Hill's means of Reuss's and Voigt's bounds, and they give the sound speeds and the Debye temperature. The hydrostatic bulk modulus is a single crystal's, in the limit of zero pressure. The minimum conductivity is Cahill's estimate of what vibrations alone would carry in the same solid fully disordered, at high temperature, and isn't the crystal's.", "An elastically stable crystal can still have unstable vibrations.", "The remaining notes are on the crystal's structure and ground state.", "The gap in r²SCAN is typically 20 to 30% too narrow, by our tests."], "structure": {"cell": {"a": 9.827, "b": 5.492, "c": 6.896, "beta": 119.61}, "sites": [["Ba", "4i", 0.2063, 0, 0.683], ["Sr", "2a", 0, 0, 0], ["B", "4i", 0.4485, 0, 0.2555], ["O", "4i", 0.2882, 0, 0.1666], ["O", "8j", 0.0303, 0.2825, 0.2946]], "relaxed_in": "r²SCAN", "starting_structure": "a calculated one, made by putting other elements into a structure from the Materials Project or the Crystallography Open Database and relaxing it with the learned potential PET-OMat"}, "values": {"bulk_modulus_GPa": 81.3, "shear_modulus_GPa": 34.0, "young_modulus_GPa": 89.5, "poisson_ratio": 0.32, "elastically_stable": true, "elastic_constants_GPa": {"C11": 191, "C12": 53.5, "C13": 52.3, "C22": 170, "C23": 57.1, "C33": 88.2, "C44": 21.2, "C55": 37.8, "C66": 34.9, "C15": 25.4, "C25": -2.6, "C35": -4.5, "C46": 6.6}, "density_g_per_cm3": 4.93, "hydrostatic_bulk_modulus_GPa": 76.4, "bulk_modulus_bounds_GPa": [76.4, 86.1], "shear_modulus_bounds_GPa": [30.1, 37.9], "universal_anisotropy_index": 1.4, "bulk_over_shear_modulus": 2.39, "young_moduli_along_x_y_z_GPa": [136, 131, 60.0], "linear_compressibilities_along_x_y_z_per_TPa": [2.33, 2.3, 8.44], "longitudinal_sound_speed_km_per_s": 5.07, "transverse_sound_speed_km_per_s": 2.63, "mean_sound_speed_km_per_s": 2.94, "debye_temperature_K": 357, "minimum_lattice_thermal_conductivity_W_per_m_K": 0.96}, "ground_state": {"method": "r²SCAN", "program": "dft", "energy_above_hull_meV_per_atom": 0, "magnetic_order": "none"}, "run_times": {"this_property": ["r²SCAN relaxation in a fixed cell for the elastic constants, 9 runs (11 atoms, 120 k-points): from 7 s (2 steps) to 31 s (5 steps) on 4 vCPUs, summing to 2.9 min."]}}